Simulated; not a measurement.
{"formula": "Zn2SiO4", "space_group": "Imma", "property": "band gap", "method": {"name": "HSE06, without phonons or spin–orbit coupling, but for the values that name the coupling", "program": "dft"}, "notes": ["Coordinates of k are in the reciprocal axes of the conventional cell.", "The remaining notes are on the crystal's structure and ground state.", "A real form can lie above another if it is made at high pressure or temperature. DFT can also misrank two forms, as r²SCAN puts rutile above anatase, and hcp Co above bcc."], "caution": "The crystal's structure or ground state is in some doubt; see the notes after the results.", "structure": {"cell": {"a": 5.736, "b": 11.498, "c": 8.389}, "sites": [["Zn", "4a", 0, 0, 0], ["Zn", "4e", 0, 0.25, 0.0303], ["Zn", "8g", 0.25, 0.6258, 0.25], ["Si", "8h", 0, 0.1208, 0.3828], ["O", "4e", 0, 0.25, 0.285], ["O", "4e", 0, 0.25, 0.7852], ["O", "8h", 0, 0.012, 0.2571], ["O", "16j", 0.2367, 0.123, 0.4916]], "relaxed_in": "r²SCAN", "starting_structure": "a measured one from the Crystallography Open Database"}, "values": {"band_gap_eV": 4.22, "gap_type": "indirect", "valence_top_at": "zone-boundary point k = (0, 1, 0)", "conduction_bottom_at": "Γ", "least_direct_gap_eV": 4.39, "least_direct_gap_at": "Γ", "band_gap_with_spin_orbit_eV": 4.22}, "measured": ["Measured on Zn2SiO4 (willemite, R-3): band gap 5.4 eV."], "ground_state": {"method": "r²SCAN", "program": "dft", "energy_above_hull_meV_per_atom": 83, "band_gap_eV": 2.98, "magnetic_order": "none"}, "notes_on_the_results": {"notes": ["Spin–orbit coupling doesn't change the gap in r²SCAN on this structure, and so is taken not to change HSE06's.", "The remaining notes are on the crystal's structure and ground state.", "The crystal lies 83 meV per atom above another structure of this formula, a measured one (COD 9007627) in space group R-3."], "on_the_method": {"known_error": "In our tests on crystals other than halides to which it gave 4 to 6 eV, HSE06 missed 14 measured band gaps by 0.4 eV on average, nearly always too narrow, and 28 edges of absorption by as much, either way."}}, "run_times": {"this_property": ["HSE06 single point with band energies (28 atoms, 45 k-points, bands at 1 k-point): 29 s on 16 vCPUs (AMD EPYC).", "r²SCAN+SOC single point with band energies (28 atoms, 32 k-points, with a search for the band edges over many further k-points): 26 s on 16 vCPUs (AMD EPYC).", "Together these used 15 vCPU-minutes.", "Of these, the runs added for a study of the band edges with spin–orbit coupling (methods run: r²SCAN+SOC) used 6.9 vCPU-minutes.", "A calculation may also rest on runs that weren't added for it."]}}